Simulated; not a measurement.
{"title": "A matched pair for the selective deposition of Ru: RuO₄, with PhSH as the inhibitor, on Ru(0001) and on SiO₂", "precursor": "RuO₄ [ruthenium tetroxide]", "inhibitor": "PhSH [benzenethiol]", "co-reactant": "H₂ [hydrogen]", "series": ["Selective deposition: RuO₄ [ruthenium tetroxide], after each inhibitor, on two surfaces. The first is bare Ru(0001), and the second is amorphous SiO₂ with 4.1 OH per nm²"], "method": "Plane-wave PAW DFT, on periodic slabs. Learned potentials quenched any glass and proposed the poses and paths, and r²SCAN+rVV10 refined the lowest, so it gives the structures, bond lengths and charges. The other functionals' energies are single points on those structures, with hybrids only where the slab has a gap. A lower pose or path may exist, and only a few sorts of first reaction were searched. On a layer those were up to three sorts at what is left of the surface, and one attack on the inhibitor.", "known_errors": "Such calculations failed our test of whether they predict a measured selectivity. A kinetic rule, which we fixed beforehand, turned their energies into a call of growth on one surface, on the other, or with no selectivity. It was right for 22 of 50 published cases (44%), where always saying “no selectivity” is right for 25. Of the 25 selective cases it got 6 and had 3 backwards, and it called 9 of the other 25 selective. Where all the functionals agreed it was right for 19 of 38. On 24 further cases it got 11, as does that same guess. This tests the slabs, the energies and that rule together, and says nothing of any one energy's accuracy. The simpler comparisons of rates that are given here weren't tested themselves, and neither they nor the methods' agreement should be read as a forecast of whether or where a film grows. Each surface is one small, ideal patch, which is taken to stay as it is. A rate is that of the most reactive site that was found, however scarce, so a face with few such sites can seem as reactive as one with many. Steps, grain boundaries, dirt, later reactions, the precursor's decomposition in the gas and the growth of nuclei are left out, so a ratio of first steps' rates isn't a film's selectivity. This method's transition states missed our check against measurements: r²SCAN+rVV10 put 18 of 19, mostly of small molecules on silicon and metals, lower against the gas than experiments do, and was off by 0.38 eV on average (76% of their mean size, or 3.7 decades in a rate at 250 °C), and rev-vdW-DF2 by 0.30 eV (59%). A second check judged r²SCAN+rVV10's mean errors by pass marks that we fixed beforehand. Its measurements are mostly of small molecules, and its desorptions mostly of weakly bound ones, near 200 K. The 55 free-energy barriers to desorption from metals were 22% off, mostly too high, which passes, but is no better than guessing one value for all (rev-vdW-DF2 was 30% off, mostly too low, and misses). Without Au and Ag r²SCAN+rVV10's error is 32%, which would miss. The 31 on bare oxides and graphite were 18% off, which passes (rev-vdW-DF2 was 29% off, and misses). The 20 prefactors of desorption were 1.5 decades off, mostly too high, which only just passes, but is no better than guessing one value for all. The 16 free-energy barriers to a first reaction on metals were 26% off, mostly too low, which misses (rev-vdW-DF2 was 26% off, mostly too low, and misses). The 14 free-energy barriers to a layer's decomposition on metals were 51% off, mostly too high, which misses, and is no better than guessing one value for all (rev-vdW-DF2 was 50% off, and misses). The worst was four times too high, in a perfect layer that left its fragments no free site, and 3 more layers gave no value. The 10 chances that a precursor reacts at a collision were 4.2 decades off, too high in 8, which misses, and is no better than guessing one value for all (rev-vdW-DF2 was 4.0 decades off, too high in 8, and misses). About half of those references are our estimates from the dose that saturates a face, whereas the calculation is for its best site. The 12 chances that H₂ or CH₄ reacts at a collision with a metal were 1.6 decades off, too high in 12, which passes (rev-vdW-DF2 was 1.0 decades off, too high in 10, and passes). The 43 full layers' densities were 27% off, which misses. On metals the outcome was right for 42 of 43 molecules that react on heating, and 18 of 27 that leave whole, which misses. Another 5 of its slowest cases hadn't ended. No rate was checked for a precursor of Mo, Ru or Hf, on a native oxide, or for any precursor on a layer. The SiO₂ slab isn't in its lowest form. The values here count from the slab as it was prepared, unless they say otherwise.", "definitions": "Energies are electronic ones, in eV, with no zero-point term. A binding energy, a top and a reaction energy count from the surface and the molecule apart, and are negative where they lie lower. A reaction's top is its highest saddle, or what stands in for one, and its products may lie higher still. Its barrier is that top above the whole molecule's bound state, as it's given. No barrier was searched between that state and the gas or a path's start, so the desorption barrier is taken as the binding's size. A reaction's values are those of the site where its path was followed, and its product may lie lower at another. A table of the fastest reaction's rates takes each method's own fastest at each temperature. But on a layer each reaction's way in from the gas was followed too, and gives the top where it's the harder step. A layer's loss counts from the intact layer, with any co-reactant apart. It's that of one of the better-held molecules, so a weaker one may go sooner, and the last ones later. A method that has no value for it is given r²SCAN+rVV10's in the fates. Those and the uptakes are a freshly dosed layer's, before any co-reactant. A star marks what is bound to the surface, and ·H a molecule or ligand that has taken up a hydrogen.", "rates": {"about": "Rates are by transition-state theory, from each named method's energies on r²SCAN+rVV10's structures, with a value for each temperature. The spread is the range of the methods' logarithms. rev-vdW-DF2 and optB88-vdW are close kin, so their agreement shows little. Gases are ideal, with their translation, rigid rotation, symmetry number and spin. Calculated vibrations are r²SCAN+rVV10's harmonic ones, of the whole molecule and of the surface's light atoms that it engages. A small imaginary one counts as real, and any under 50 cm⁻¹ is raised to that. Vibrations from the clean face are r²SCAN+rVV10's harmonic ones for the same sort of state without the inhibitor, so they leave out any entropy that crowding takes. Estimated vibrations come from a rule of ours, which turns a gas's rigid motions into soft vibrations and is fitted to calculated ones, so their prefactors are only typical ones. On 919 calculated states, most of them outside that fit, it misses the free energy's thermal part by 12% on average (about 13-fold in a rate at 280 °C), and by far more with bulky ligands, so it's shifted to match a like calculated state where there is one. Every site is taken to cover 0.2 nm², to match the calculated one, to ignore its neighbours and to trap each molecule that strikes it while it's empty. Desorption follows from that by detailed balance. “At once” marks a constant over kT/h, about 10¹³ s⁻¹, where this theory fails and no spread is given. A reaction's rate is how fast an unreacted site is converted for good, if that were its only reaction. A product can fall back until its by-product leaves, or until a further step uses it up, which is assumed to take a second. Only the time that a site spends unreacted is counted, so a rate can exceed that step's. A reaction with no barrier, whose product lies below the bound molecule, is taken straight from the gas, with no wait as that molecule, so its rate is an upper limit. A layer's group that leaves as a molecule counts as lost only once it's in the gas. An H atom that splits off an arriving molecule on a metal is assumed not to return. The rate includes the wait for a molecule, so it can't exceed the collisions, and methods that all reach that limit may still differ on the barrier. Tunnelling, other conformers and a weakly bound molecule's free gliding are left out, so the spread isn't the whole error. These are single steps on an ideal face, and not rates of growth.", "celsius": [150, 250, 350], "pressures_Pa": {"precursor": 10, "inhibitor": 100, "co-reactant": 100}}, "surfaces": {"Ru(0001)": {"is": "bare Ru(0001)", "work_function_eV": {"r²SCAN+rVV10": 5.15}}, "SiO₂": {"is": "amorphous SiO₂ with 4.1 OH per nm²", "note": "This is one patch of 1.5 nm² of one glass, whose sites differ from each other and from other patches'. It has strained small rings, and hollows about 5 Å deep.", "slab's_band_edges_from_the_vacuum_eV": {"r²SCAN+rVV10": {"highest_filled": -8.15, "lowest_empty": -1.93}, "HSE06-D3(BJ)": {"highest_filled": -9.09, "lowest_empty": -1.75}}}}, "precursor_on_the_clean_surfaces": {"Ru(0001)": {"cell": "1.01 nm², 64 atoms before the gas, 3×3 k-points and 540 eV", "doubts": ["Some of these results are doubtful; see the notes after them."], "whole_molecule": {"held_by": "9 bonds between its O and the face's Ru and 1 bond between its Ru and the face's Ru", "shortest_distances_Å": {"its O to the face's Ru": 2.13, "its Ru to the face's Ru": 2.78}, "its_most_stretched_bond": "Ru–O, by 17%", "bader_charge_of_the_bound_molecule_e": -1.9, "binding_energy_eV": {"r²SCAN+rVV10": -4.76, "rev-vdW-DF2": -4.09, "optB88-vdW": -4.15, "spread": "0.67 eV (14%)"}, "vibrations": "calculated", "desorption": {"log10_prefactor_per_second_at_250_C": 16.8, "log10_rate_constant_per_second": {"r²SCAN+rVV10": [-39.2, -28.5, -21.2], "rev-vdW-DF2": [-31.1, -21.9, -15.7], "optB88-vdW": [-31.9, -22.5, -16.2], "spread": [8.1, 6.6, 5.5]}}}, "fastest_reaction_by_r²SCAN+rVV10_at_250_C": {"equation": "RuO₄ → RuO₃* + O*", "doubts": ["Some of these results are doubtful; see the notes after them."], "sort": "scission of its Ru–O bond", "lengths_at_its_top_Å": {"Ru–O, parting": 2.31}, "bader_charge_of_the_gas's_atoms_at_its_end_e": -2.4, "barrier_eV": "Its top lies below the bound state that is given.", "top_eV": {"r²SCAN+rVV10": -5.26, "rev-vdW-DF2": -4.54, "optB88-vdW": -4.56, "spread": "0.72 eV (14%)"}, "reaction_energy_eV": {"r²SCAN+rVV10": -5.64, "rev-vdW-DF2": -4.83, "optB88-vdW": -4.86, "spread": "0.81 eV (14%)"}, "vibrations": "calculated", "notes_on_the_results": {"doubts": ["One of its bonds parts where no saddle was located, so its saddle is that of another stage.", "Its reaction energy is that of a lower form of the product, to which no way was calculated."]}}, "log10_rate_of_the_fastest_reaction_per_site_per_second": {"r²SCAN+rVV10": [4.3, 4.3, 4.2], "rev-vdW-DF2": [4.3, 4.3, 4.2], "optB88-vdW": [4.3, 4.3, 4.2], "spread": [0.0, 0.0, 0.0]}, "notes_on_the_results": {"doubts": ["The search for poses also met a reacted state (RuO₄ → RuO₂* + O* + O*) at about -6.7 eV in r²SCAN+rVV10, below the bound molecule and every product on the surface that is given. No path to it is given, so the molecule may be held more firmly than these values and rates suggest.", "One of its paths starts from a minimum at about -5.3 eV in r²SCAN+rVV10, which lies below the bound molecule but wasn't counted as whole. A molecule that settles there is held more firmly, and may face higher barriers, than is given."]}}, "SiO₂": {"cell": "1.45 nm², 101 atoms before the gas, 1×1 k-points and 540 eV", "whole_molecule": {"held_by": "no bond or hydrogen bond, going by distances", "shortest_distances_Å": {"its Ru to the face's O": 3.24}, "bader_charge_of_the_bound_molecule_e": -0.02, "binding_energy_eV": {"r²SCAN+rVV10": -0.64, "rev-vdW-DF2": -0.49, "optB88-vdW": -0.7, "HSE06-D3(BJ)": -0.7, "ωB97M-V": -0.62, "spread": "0.21 eV (33%)"}, "vibrations": "calculated", "desorption": {"log10_prefactor_per_second_at_250_C": 15.2, "log10_rate_constant_per_second": {"r²SCAN+rVV10": [8.9, 10.1, 10.9], "rev-vdW-DF2": [10.6, 11.5, 12.1], "optB88-vdW": [8.2, 9.5, 10.4], "HSE06-D3(BJ)": [8.2, 9.6, 10.5], "ωB97M-V": [9.1, 10.3, 11.1], "spread": [2.4, 2.0, 1.7]}}}, "fastest_reaction_by_r²SCAN+rVV10_at_250_C": {"equation": "O–H* + RuO₄ → O–RuO₃(OH)*", "doubts": ["Some of these results are doubtful; see the notes after them."], "sort": "addition of the face's O–H to its oxo ligand", "lengths_at_its_top_Å": {"O–H, parting": 1.39, "H–O, forming": 1.07, "Ru–O, forming": 2.22}, "bader_charge_of_the_gas's_atoms_at_its_end_e": -0.1, "barrier_eV": {"r²SCAN+rVV10": 1.28, "rev-vdW-DF2": 1.2, "optB88-vdW": 1.24, "HSE06-D3(BJ)": 1.5, "ωB97M-V": 1.59, "spread": "0.39 eV (30%)"}, "top_eV": {"r²SCAN+rVV10": 0.64, "rev-vdW-DF2": 0.71, "optB88-vdW": 0.53, "HSE06-D3(BJ)": 0.81, "ωB97M-V": 0.97, "spread": "0.44 eV (69%)"}, "reaction_energy_eV": {"r²SCAN+rVV10": 0.51, "rev-vdW-DF2": 0.62, "optB88-vdW": 0.41, "HSE06-D3(BJ)": 0.64, "ωB97M-V": 0.67, "spread": "0.26 eV (51%)"}, "vibrations": "calculated", "log10_prefactor_per_second_at_250_C": 11.0, "notes_on_the_results": {"doubts": ["By r²SCAN+rVV10 at 250 °C its product mostly falls back, so its rate rests on the assumed further step, and would be higher if that is quicker."]}}, "log10_rate_of_the_fastest_reaction_per_site_per_second": {"r²SCAN+rVV10": [-19.1, -17.8, -16.9], "rev-vdW-DF2": [-20.4, -18.8, -17.7], "optB88-vdW": [-17.9, -16.8, -16.0], "HSE06-D3(BJ)": [-20.7, -19.1, -17.9], "ωB97M-V": [-21.1, -19.4, -18.2], "spread": [3.2, 2.6, 2.2]}}}, "inhibitor_on_the_clean_surfaces": {"Ru(0001)": {"cell": "1.01 nm², 64 atoms before the gas, 3×3 k-points and 510 eV", "whole_molecule": {"held_by": "3 bonds between its S and the face's Ru and 5 bonds between its C and the face's Ru", "shortest_distances_Å": {"its S to the face's Ru": 2.35, "its C to the face's Ru": 2.12}, "its_most_stretched_bond": "C–C, by 4%", "bader_charge_of_the_bound_molecule_e": -0.58, "binding_energy_eV": {"r²SCAN+rVV10": -3.65, "rev-vdW-DF2": -3.16, "optB88-vdW": -2.77, "spread": "0.88 eV (24%)"}, "vibrations": "calculated", "desorption": {"log10_prefactor_per_second_at_250_C": 19.5, "log10_rate_constant_per_second": {"r²SCAN+rVV10": [-24.2, -15.9, -10.2], "rev-vdW-DF2": [-18.5, -11.2, -6.3], "optB88-vdW": [-13.8, -7.4, -3.1], "spread": [10.4, 8.5, 7.1]}}}, "fastest_reaction_by_r²SCAN+rVV10_at_250_C": {"equation": "PhSH → SPh* + H*, by S–H scission", "doubts": ["Some of these results are doubtful; see the notes after them."], "sort": "scission of its S–H bond", "lengths_at_its_top_Å": {"S–H, parting": 1.39}, "bader_charge_of_the_gas's_atoms_at_its_end_e": -0.97, "barrier_eV": {"r²SCAN+rVV10": 0.26, "rev-vdW-DF2": 0.16, "optB88-vdW": 0.06, "spread": "0.20 eV (77%)"}, "top_eV": {"r²SCAN+rVV10": -3.39, "rev-vdW-DF2": -3.0, "optB88-vdW": -2.71, "spread": "0.68 eV (20%)"}, "vibrations": "calculated", "log10_prefactor_per_second_at_250_C": 12.5, "notes_on_the_results": {"doubts": ["Its saddle is very loose, or another motion's.", "Its reaction energy is that of a lower form of the product, to which no way was calculated."]}}, "log10_rate_of_the_fastest_reaction_per_site_per_second": {"r²SCAN+rVV10": [5.4, 5.3, 5.3], "rev-vdW-DF2": [5.4, 5.3, 5.3], "optB88-vdW": [5.4, 5.3, 5.3], "spread": [0.0, 0.0, 0.0]}, "other_reactions": [{"equation": "PhSH → S* + C₆H₅* + H*, in which further bonds part too", "notes_on_the_results": {"doubts": ["Bonds other than its own changed too, and the energies include that."]}}]}, "SiO₂": {"cell": "1.45 nm², 101 atoms before the gas, 1×1 k-points and 540 eV", "whole_molecule": {"held_by": "1 hydrogen bond between its S and the face's H and 1 hydrogen bond between its H and the face's O", "shortest_distances_Å": {"its S to the face's H": 2.16, "its H to the face's O": 2.23}, "bader_charge_of_the_bound_molecule_e": 0.07, "binding_energy_eV": {"r²SCAN+rVV10": -0.94, "rev-vdW-DF2": -0.9, "optB88-vdW": -1.17, "HSE06-D3(BJ)": -1.11, "ωB97M-V": -0.98, "spread": "0.27 eV (29%)"}, "vibrations": "calculated", "desorption": {"log10_prefactor_per_second_at_250_C": 17.4, "log10_rate_constant_per_second": {"r²SCAN+rVV10": [7.6, 9.5, 10.7], "rev-vdW-DF2": [8.1, 9.9, 11.1], "optB88-vdW": [4.9, 7.3, 8.9], "HSE06-D3(BJ)": [5.6, 7.9, 9.4], "ωB97M-V": [7.1, 9.1, 10.4], "spread": [3.2, 2.6, 2.2]}}}, "fastest_reaction_by_r²SCAN+rVV10_at_250_C": {"equation": "OH* + PhSH → SPh* + H₂O", "sort": "condensation of its S–H with the face's O–H group", "lengths_at_its_top_Å": {"S–H, parting": 1.93, "Si–O, parting": 1.78, "H–O, forming": 1.03, "Si–S, forming": 2.59}, "barrier_eV": {"r²SCAN+rVV10": 1.83, "rev-vdW-DF2": 1.8, "optB88-vdW": 1.93, "HSE06-D3(BJ)": 1.87, "ωB97M-V": 1.96, "spread": "0.16 eV (9%)"}, "top_eV": {"r²SCAN+rVV10": 0.89, "rev-vdW-DF2": 0.91, "optB88-vdW": 0.76, "HSE06-D3(BJ)": 0.76, "ωB97M-V": 0.98, "spread": "0.22 eV (25%)"}, "reaction_energy_with_the_by_product_in_the_gas_eV": {"r²SCAN+rVV10": 0.26, "rev-vdW-DF2": 0.22, "optB88-vdW": 0.11, "HSE06-D3(BJ)": 0.05, "ωB97M-V": 0.19, "spread": "0.21 eV (81%)"}, "desorption_barrier_of_the_by_product_eV": {"r²SCAN+rVV10": 0.32, "rev-vdW-DF2": 0.23, "optB88-vdW": 0.28, "HSE06-D3(BJ)": 0.21, "ωB97M-V": 0.27, "spread": "0.11 eV (34%)"}, "vibrations": "calculated", "log10_prefactor_per_second_at_250_C": 11.1}, "log10_rate_of_the_fastest_reaction_per_site_per_second": {"r²SCAN+rVV10": [-12.6, -10.4, -9.0], "rev-vdW-DF2": [-12.8, -10.6, -9.1], "optB88-vdW": [-11.7, -9.2, -7.9], "HSE06-D3(BJ)": [-11.3, -9.2, -8.0], "ωB97M-V": [-13.7, -11.3, -9.7], "spread": [2.4, 2.1, 1.8]}, "other_reactions": [{"equation": "PhSH → SPh* + H*, by S–H scission, opening one of the face's Si–O bonds", "notes_on_the_results": {"doubts": ["At 250 °C its product mostly falls back."]}}]}}, "inhibitor_layers": {"Ru(0001)": {"form": "a layer of C₆H₅S from PhSH, held by S–Ru and C–Ru bonds (PhSH → C₆H₅S* + ½ H₂)", "molecules_in_the_cell": 3, "molecules_per_nm2": 1.9, "height_Å": 2.6, "bonds_to_the_face": {"S–Ru": {"for_each_molecule": 3.0, "mean_Å": 2.54}, "C–Ru": {"for_each_molecule": 5.7, "mean_Å": 2.32}}, "share_of_the_face_hidden_from_above": 0.79, "widest_opening_from_above_Å": 2.1, "widest_opening_with_one_missing_Å": 7.2, "energy_of_adding_the_first_eV": {"r²SCAN+rVV10": -4.57, "rev-vdW-DF2": -4.14, "optB88-vdW": -3.82, "spread": "0.75 eV (16%)"}, "loss_by_H₂": {"equation": "C₆H₅S* + H₂ → PhSH + H*", "doubts": ["Some of these results are doubtful; see the notes after them."], "top_eV": {"r²SCAN+rVV10": 0.57, "rev-vdW-DF2": 0.62, "optB88-vdW": 0.62, "spread": "0.05 eV (9%)"}, "note": "In r²SCAN+rVV10 its top is crossed far faster than this, and the rate is set by the escape of what leaves.", "reaction_energy_with_the_by_product_adsorbed_eV": {"r²SCAN+rVV10": 0.48, "rev-vdW-DF2": 0.55, "optB88-vdW": 0.58, "spread": "0.10 eV (21%)"}, "reaction_energy_with_the_by_product_in_the_gas_eV": {"r²SCAN+rVV10": 3.55, "rev-vdW-DF2": 3.25, "optB88-vdW": 3.02, "spread": "0.53 eV (15%)"}, "vibrations": "calculated", "log10_rate_per_molecule_per_second": {"r²SCAN+rVV10": [-33.6, -24.8, -19.3], "rev-vdW-DF2": [-29.6, -22.0, -16.9], "optB88-vdW": [-26.7, -19.7, -15.0], "spread": [6.9, 5.1, 4.3]}, "notes_on_the_results": {"doubts": ["A path with a saddle 1.01 eV lower was passed over, for its poorer product or its other stages.", "The layer is crowded, in that its weakest molecule gains 0.4 eV less than a lone one in r²SCAN+rVV10. Any one molecule's loss can relieve that, so a fast loss may only thin the layer."]}}}, "SiO₂": {"no_layer": "No layer was built, since by r²SCAN+rVV10 the whole molecule leaves within a second even at 100 °C, and no reaction that was found would leave a lasting product within an hour at 1 kPa and up to 400 °C."}}, "precursor_on_a_full_layer": {"Ru(0001)": {"cell": "1.57 nm², with 136 atoms in the slab and its layer, 2×2 k-points and a cutoff of 540 eV", "not_searched": ["No further reaction was searched, since in the learned potential the precursor reacts freely with the face itself."], "whole_molecule": {"held_by": "bonding of its O to the face's Ru", "shortest_distances_Å": {"its O to the face's Ru": 2.18}, "height_of_its_Ru_above_the_undisturbed_layer's_highest_heavy_atom_Å": 1.3, "bader_charge_of_the_bound_molecule_e": -1.29, "binding_energy_eV": {"r²SCAN+rVV10": -2.07, "rev-vdW-DF2": -1.69, "optB88-vdW": -1.99, "spread": "0.38 eV (18%)"}, "vibrations": "estimated", "desorption": {"log10_prefactor_per_second_at_250_C": 17.7, "log10_rate_constant_per_second": {"r²SCAN+rVV10": [-6.8, -2.1, 1.1], "rev-vdW-DF2": [-2.2, 1.6, 4.2], "optB88-vdW": [-5.8, -1.3, 1.7], "spread": [4.6, 3.7, 3.1]}}}, "fastest_reaction_by_r²SCAN+rVV10_at_250_C": {"equation": "RuO₄ → RuO₃* + O*", "doubts": ["Some of these results are doubtful; see the notes after them."], "sort": "scission of its Ru–O bond", "lengths_at_its_top_Å": {"Ru–O, parting": 2.14}, "barrier_eV": "Its top lies below the bound state that is given.", "top_eV": {"r²SCAN+rVV10": -3.92, "rev-vdW-DF2": -3.24, "optB88-vdW": -3.43, "spread": "0.68 eV (17%)"}, "reaction_energy_eV": {"r²SCAN+rVV10": -4.7, "rev-vdW-DF2": -4.01, "optB88-vdW": -4.15, "spread": "0.69 eV (15%)"}, "vibrations": "from the clean face and estimated", "notes_on_the_results": {"doubts": ["Its saddle wasn't followed down to the reactants and the products.", "The search moved inhibitors by up to 2.1 Å across the face, and the energies include that. No barrier to those moves was calculated, so the layer may block more than this shows."]}}, "log10_rate_of_the_fastest_reaction_per_site_per_second": {"r²SCAN+rVV10": [4.3, 4.3, 4.2], "rev-vdW-DF2": [4.3, 4.3, 4.2], "optB88-vdW": [4.3, 4.3, 4.2], "spread": [0.0, 0.0, 0.0]}}}, "precursor_on_a_layer_with_one_molecule_missing": {"Ru(0001)": {"cell": "1.57 nm², with 124 atoms in the slab and its layer, 2×2 k-points and a cutoff of 540 eV", "not_searched": ["No further reaction was searched, since in the learned potential the precursor reacts freely with the face itself."], "whole_molecule": {"held_by": "bonding of its O to the face's Ru", "shortest_distances_Å": {"its O to the face's Ru": 1.95}, "height_of_its_Ru_above_the_undisturbed_layer's_highest_heavy_atom_Å": 0.6, "bader_charge_of_the_bound_molecule_e": -1.42, "binding_energy_eV": {"r²SCAN+rVV10": -4.61, "rev-vdW-DF2": -4.04, "optB88-vdW": -4.15, "spread": "0.57 eV (12%)"}, "vibrations": "estimated", "desorption": {"log10_prefactor_per_second_at_250_C": 17.7, "log10_rate_constant_per_second": {"r²SCAN+rVV10": [-37.0, -26.5, -19.4], "rev-vdW-DF2": [-30.2, -21.1, -14.8], "optB88-vdW": [-31.6, -22.1, -15.7], "spread": [6.8, 5.4, 4.6]}}}, "fastest_reaction_by_r²SCAN+rVV10_at_250_C": {"equation": "RuO₄ → its products* (Ru–O parted)", "doubts": ["Some of these results are doubtful; see the notes after them."], "sort": "the reaction of a pose as DFT relaxed it", "reaction_energy_eV": {"r²SCAN+rVV10": -5.98, "rev-vdW-DF2": -5.27, "optB88-vdW": -5.31, "spread": "0.71 eV (12%)"}, "vibrations": "estimated", "notes_on_the_results": {"doubts": ["No barrier was found on the path to its product, so its rate is an upper limit.", "That nothing hinders its way from the gas is the learned potential's finding alone."]}}, "log10_rate_of_the_fastest_reaction_per_site_per_second": {"r²SCAN+rVV10": [4.3, 4.3, 4.2], "rev-vdW-DF2": [4.3, 4.3, 4.2], "optB88-vdW": [4.3, 4.3, 4.2], "spread": [0.0, 0.0, 0.0]}}}, "comparison": {"about": "These are calculated steps on ideal slabs, and no forecast of whether or where a film grows, even where the methods agree. A rule that we built on such steps called 22 of 50 published cases of selective deposition rightly (44%), where always saying “no selectivity” gets 25. What follows comes from the same states as the rates above. The precursor's uptake is how often an empty site gains it for at least a second. Where the bound molecule stays that long, every collision is assumed to count, less any that a calculated saddle before that state turns back. Otherwise it's the collisions times the chance of its likeliest reaction that leaves its central atom there. It has a range where a product can fall back or carry that atom off, or where the whole molecule, if it ignored its neighbours, would fill most sites but leaves within a second, as the further step that uses that state up takes a second or no time. Where r²SCAN+rVV10 has a by-product leave within that second, its calculated exit is the further step, and gives no range. By our own criterion the inhibitor stays where a lone molecule takes the layer's form within 100 s at 100 Pa, and then can't return to the gas within a second. A form that loses an H to a metal, or an acidic one to a bare metallic nitride's N or a metal's adsorbed O (whose hop to the metal is assumed), stays instead unless it's over 0.2 eV uphill in free energy, with that H adsorbed or gone as H₂ at 0.1 Pa, and always where we lack the H's energy. The layer is then taken to be complete, unless heat removes one of its molecules, or takes one over the top of a scission on a metal (other than a β hydrogen's), within a second, which may only thin it, and the precursor then has no rate. Nor has it where a form that wouldn't last crosses such a top, or loses one of two fragments other than H, sooner than it returns to the gas. Otherwise, where no form stays the surface is taken to be clean, though a few molecules may still break there, and where only another form does, whose layer wasn't calculated, the precursor has no rate. A layer is full by our own cut-off on what a further molecule gains, and a missing molecule's site is as it was before the inhibitor came. Further bonds, cross-links and reactions of a molecule's leftover ligands are left out, and only a few sorts of loss were searched. A form that has given off a by-product is assumed not to return, though on a hydroxylated oxide it might, by taking a neighbouring OH's proton.", "the_inhibitor's_fate": {"Ru(0001)": {"note": "These leave out its decomposition, which has no calculated rate.", "r²SCAN+rVV10": ["stays unless it decomposes", "stays unless it decomposes", "stays unless it decomposes"], "rev-vdW-DF2": ["stays unless it decomposes", "stays unless it decomposes", "stays unless it decomposes"], "optB88-vdW": ["stays unless it decomposes", "stays unless it decomposes", "stays unless it decomposes"]}, "SiO₂": {"r²SCAN+rVV10": ["reacts too slowly to stay", "reacts too slowly to stay", "reacts too slowly to stay"], "rev-vdW-DF2": ["reacts too slowly to stay", "reacts too slowly to stay", "reacts too slowly to stay"], "optB88-vdW": ["reacts too slowly to stay", "reacts too slowly to stay", "reacts too slowly to stay"], "HSE06-D3(BJ)": ["reacts too slowly to stay", "reacts too slowly to stay", "reacts too slowly to stay"], "ωB97M-V": ["reacts too slowly to stay", "reacts too slowly to stay", "reacts too slowly to stay"]}}, "log10_of_the_precursor's_uptake_on_Ru(0001)_over_that_on_SiO₂": {"without the inhibitor": {"r²SCAN+rVV10": ["11.3 to 23.4", "10.0 to 22.0", "9.1 to 21.1"], "rev-vdW-DF2": ["12.2 to 24.7", "10.7 to 23.1", "9.6 to 21.9"], "optB88-vdW": ["10.1 to 22.2", "9.0 to 21.1", "8.2 to 20.3"], "spread": [2.5, 2.0, 1.6]}}, "at_250_C": {"the inhibitor": "By r²SCAN+rVV10, on Ru(0001) the inhibitor stays unless it decomposes, and on SiO₂ it reacts too slowly to stay. On Ru(0001) one more molecule would still lower the free energy, by about 1.4 eV, so a real layer is probably denser, and may block better. On Ru(0001) no rate is given for the layer's loss by heat. The film's own surface is like Ru(0001), so in this model further doses of the inhibitor would fare on the film as they do there.", "without the inhibitor": "By r²SCAN+rVV10, on Ru(0001) the precursor binds by 4.8 eV and stays, and is assumed to be taken up at every collision, which is an upper limit, as any barrier on its way in is left out. On SiO₂ the precursor is taken up by reacting (O–H* + RuO₄ → O–RuO₃(OH)*), at under 10^-10 s⁻¹, or at about 10^-6 s⁻¹ if that product, which can fall back, is used up at once. Its calculated uptake is at least tenfold faster on Ru(0001) by all 3 methods."}}, "run_times": {"about": "Measured hours of all the calculations that this pair draws on, most of which other records share. A card is a GPU.", "programs": ["dft", "dft", "PET-MAD-S 1.6.0", "simple-dftd3 1.7"], "r²SCAN+rVV10": {"core_hours": 1685.53}, "rev-vdW-DF2": {"core_hours": 174.18}, "optB88-vdW": {"core_hours": 229.73}, "HSE06-D3(BJ)": {"core_hours": 0.19, "card_hours": 0.07}, "ωB97M-V": {"core_hours": 0.46, "card_hours": 0.12}, "searches, and other runs": {"core_hours": 396.67, "card_hours": 0.17}}}